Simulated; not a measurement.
{"formula": "BiRuSe", "space_group": "P2_1/c", "property": "self-trapping of a carrier as a small polaron", "of": {"carrier": "hole"}, "method": {"name": "r²SCAN supercell at one k-point, searched from several distortions in PBEsol, with the carrier's self-interaction avoided by taking its energy from an orbital of the distorted, neutral cell and its forces from a run with a twentieth of it", "program": "VASP 6.6.1, with our DFT code for the permittivities", "known_error": "In 34 cases in oxides and halides, of which only three were free holes, it agreed with measurement on whether a carrier traps itself."}, "notes": ["A starting distortion around a single atom was calculated for Ru, Bi and Se. Much of the valence-band top lies on Ru.", "The values leave out spin–orbit coupling.", "The remaining notes are on the crystal's structure and ground state.", "Without spin–orbit coupling, the gap in r²SCAN of a compound of Pb, Bi or Po can be far wider than the real one, as it is in PbTe and Bi₂Te₃."], "structure": {"cell": {"a": 6.55, "b": 6.444, "c": 6.568, "beta": 113.34}, "sites": [["Bi", "4e", 0.145, 0.1375, 0.3749], ["Ru", "4e", 0.2966, 0.5123, 0.3024], ["Se", "4e", 0.3524, 0.6356, 0.6761]], "relaxed_in": "r²SCAN", "starting_structure": "a calculated one, made by putting other elements into a structure from the Materials Project or the Crystallography Open Database and relaxing it with the learned potential PET-OMat"}, "values": {"trapping_energy_eV": 0.0}, "ground_state": {"method": "r²SCAN", "program": "our DFT code", "energy_above_hull_meV_per_atom": 0, "magnetic_order": "none"}, "notes_on_the_results": {"notes": ["The supercell has 48 atoms, and its images lie 9.7 Å apart. In that cell, at one mean-value k-point, away from Γ, VASP relaxed six starting distortions with PBEsol, in which none bound the hole, and then the likeliest of them with r²SCAN. In r²SCAN, at that k-point, the undistorted cell's highest filled orbital is 77% on Ru and 19% on Bi, counting only what lies within spheres about the atoms.", "No self-trapped hole was found. From the likeliest starting structure it spread too far to count as localised in both functionals, even when the forces that it exerts on the atoms were artificially increased. So the trapping energy is given as 0. A large polaron, wider than the cell, isn't ruled out."]}, "run_times": {"this_property": ["Our DFT code, r²SCAN single point (12 atoms, 40 k-points): 11 s on 4 vCPUs (AMD EPYC).", "Our DFT code, r²SCAN DFPT Γ-point phonons, permittivity and Born charges with their ground state (12 atoms, 150 k-points, further k-points of its own for the field's response): 4.4 min on 16 vCPUs (AMD EPYC)."]}}